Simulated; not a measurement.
{"film": "hydrogenated amorphous silicon nitride (SiN:H) with 20% H", "guest": "Na", "method": "Plane-wave PAW DFT in our DFT code, at Γ, in fixed periodic cells with one added atom of the guest. Many starts were proposed by a learned potential, and r²SCAN found every structure here, with a cutoff of 330 eV, coarse grids and a held total spin. Energies are single points at those structures, with a free spin and the program's search for lower electronic states, in r²SCAN, r²SCAN+rVV10 and PBEsol at 570 eV, and in HSE06 and DD-PBE0 at 510 eV. (The cutoffs are smooth, and the program's warnings quote their upper ends, 10% higher.) Another method may prefer another site, spin or path than r²SCAN's. DD-PBE0 is PBE0 with 1/ε∞ of exact exchange, here 0.28. A full shell with a wide gap was tested for a magnetic state only in r²SCAN. There is no spin–orbit coupling, and no thermal or zero-point term. A cell's highest filled and lowest empty Kohn–Sham levels are given where they lie at the guest, shifted for its images, which can put them outside the gap.", "cells": "The film is modelled by 5 periodic cells, with no surface, which were chosen from 12 for a low energy and a wide gap. Each was built from chosen groups, with no dangling bond, by Wooten, Winer and Weaire's bond switching on our own rough springs, at a chosen 2.5 g/cm³, so its chemistry is assumed, and a deposited film has more defects. The learned potential PET-MAD-S 1.6 then relaxed each, with or without a brief anneal, and kept whichever of 40 or more local disturbances lowered it, and r²SCAN+rVV10 relaxed it to zero stress. This record uses 4 of them. Once relaxed, the fourth has one twofold N.", "check_against_measurements": "We found no measured energy of solution or charge level to check these against. Ten ions' bonds in silica, two silicate glasses and As₂Se₃ were a mean of 3.7% from those in X-ray absorption, and mostly too long, which missed our mark of 3%. The measured ions have compensating charges nearby, which these lack, and six are in a glass of another composition.", "known_errors": "Cells scatter by a median 0.14 eV, and in 10 trials another seed's first search moved the stablest energy by a mean of 0.15 eV (each about 6% of a typical one), and at worst by 0.65 eV. In cells four times as large, 9 energies at charge +1 moved by a mean of 0.02 eV (about 1%), 16 at +2 by 0.10 eV (2%), and 10 at higher charges by 0.25 eV (5%), and at worst by 0.53 eV. About a tenth of charged sites have a potential that is centred away from the guest, and can be further off. VASP's r²SCAN, at the same structures, differed from 21 energies of solution by a mean of 0.04 eV (1.5%). A search twice as hard found a site over 0.1 eV lower for 16 of 81 charges, and ended that much higher for 3. Real films have rarer and deeper sites, and other defects, than a few small cells do, and their density may differ.", "film_alone": {"atoms_in_a_cell": {"Si": 44, "N": 62, "H": 26}, "density_g_per_cm3": 2.55, "r²SCAN_permittivity_at_Γ_as_a_median_of_three_cells": {"static": 6.71, "optical": 3.53}, "gap_at_Γ_eV": {"r²SCAN": 4.3, "r²SCAN+rVV10": 4.19, "PBEsol": 3.71, "HSE06": 5.17, "DD-PBE0": 6.19}, "flaws_summed_over_these_cells": {"N with 4 bonds": 1, "N with 2 bonds": 1}}, "definitions": "An energy of solution is that of moving one atom from its own crystal (bcc Na, relaxed in each semilocal method on a dense mesh), or from the vacuum, to the lowest site found in a cell. Any electrons go to or from the middle of that method's gap. A real contact sets another Fermi level, and each eV higher adds the charge × 1 eV, so a negative energy needn't mean that the metal dissolves. A charge is the whole cell's, and needn't be the guest's oxidation state. Its images are corrected by Kumagai and Oba's scheme. Charges from 0 to +1 were tried. A learned potential relaxed over 100 starts in a cell, in its voids and its bonds, and at each charge r²SCAN relaxed the lowest few and some others. The guest replaces no atom, so a slow reaction with the film could end lower. A charge has values only if r²SCAN leaves no loose electron, hole or spin in the film in at least half of the cells, though the film's own bonds may take up or give a pair of electrons. A level under 0 or over the gap lies in a band. Two of the film's atoms count as bonded up to 0.33 Å over their covalent radii's sum, unless both are Si, Ge, B or P and they share two or more N, O or C neighbours. A bond is listed as broken or made only if their distance also changes by over 0.5 Å, and a metal's contacts with metals, Si or Ge aren't listed.", "stablest_charge_at_mid-gap": {"r²SCAN": "+1", "r²SCAN+rVV10": "+1", "PBEsol": "+1", "HSE06": "+1", "DD-PBE0": "+1"}, "its_mean_energy_of_solution_eV": {"from_its_crystal": {"r²SCAN": -1.04, "r²SCAN+rVV10": -1.2, "PBEsol": -1.01}, "from_the_free_atom": {"r²SCAN": -2.12, "r²SCAN+rVV10": -2.33, "PBEsol": -2.17, "HSE06": -2.11, "DD-PBE0": -2.16}}, "references'_moments_μB": {"the_free_atom": 1.0}, "methods_agree_on": {"the_sign_from_its_crystal": true, "the_sign_from_the_free_atom": true}, "by_charge": {"+1": {"mean_from_its_crystal_eV": {"r²SCAN": -1.04, "r²SCAN+rVV10": -1.2, "PBEsol": -1.01}, "mean_from_the_free_atom_eV": {"r²SCAN": -2.12, "r²SCAN+rVV10": -2.33, "PBEsol": -2.17, "HSE06": -2.11, "DD-PBE0": -2.16}, "r²SCAN_lowest_sites": {"cell 1": {"from_its_crystal_eV": -0.81, "charge_correction_in_that_eV": 0.26, "film's_bonds_changed": "none", "neighbours_Å": "N 2.55, N 2.58, N 2.61, N 2.73, N 2.90, N 2.96", "guest's_Bader_charge_e": 0.89, "cell's_moment_μB": 0, "atoms_within_3.6_Å_of_the_guest_xyz": "N 0.98 1.26 1.99; N -1.63 -0.53 1.92; N -0.62 -2.52 0.29; H -0.34 1.85 -1.93; N 2.27 1.50 -0.26; N -1.57 2.10 1.23; N -1.94 -1.00 -2.00; H -1.22 -1.70 -2.11; N -0.18 1.28 -2.76; Si -2.03 -1.99 1.12; H -0.88 -2.92 -0.61; Si 0.00 2.62 1.75; Si 2.59 1.19 1.45; H 2.71 -0.46 -1.72; H 0.94 0.99 2.96; Si -2.18 1.04 2.38; H 3.05 1.23 -0.88; Si -1.60 0.33 -3.12; N 3.00 -0.42 1.88; N 0.51 3.53 0.41"}, "cell 2": {"from_its_crystal_eV": -1.14, "charge_correction_in_that_eV": 0.24, "film's_bonds_changed": "none", "neighbours_Å": "H 2.42, N 2.57, N 2.59, N 2.69, N 2.70, N 2.78", "guest's_Bader_charge_e": 0.89, "cell's_moment_μB": 0, "atoms_within_3.6_Å_of_the_guest_xyz": "H 1.32 0.46 -1.97; N -2.46 -0.68 -0.29; N -0.98 -1.73 1.66; N 0.72 2.52 -0.60; N 2.04 -1.24 -1.26; N 2.30 0.88 1.29; N -2.35 1.88 0.15; Si 1.54 2.42 0.96; N 1.91 -1.85 1.62; Si -3.04 0.48 0.86; Si -2.38 -2.11 0.62; N 1.30 1.07 -2.78; H 3.07 0.88 0.60; H 2.78 -0.63 -1.58; H 0.54 2.63 2.02; Si 0.43 -2.66 2.10; Si 2.77 -2.10 0.13; N -2.39 0.69 -2.49; N 0.28 -3.16 -1.54; Si 1.24 -2.15 -2.55; N -2.48 0.39 2.51; Si -2.84 -0.87 -1.96"}, "cell 3": {"from_its_crystal_eV": -1.01, "charge_correction_in_that_eV": 0.27, "film's_bonds_changed": "none", "neighbours_Å": "H 2.18, N 2.42, N 2.45, H 2.57, N 2.70, N 2.93", "guest's_Bader_charge_e": 0.88, "cell's_moment_μB": 0, "atoms_within_3.6_Å_of_the_guest_xyz": "H 0.72 0.99 -1.80; N -0.48 0.14 2.37; N -1.51 1.90 -0.32; H 2.33 0.91 0.56; H 0.76 -1.37 -2.04; N -2.59 -0.31 0.70; N -2.07 0.04 -2.07; Si 1.02 -0.12 -2.76; Si -1.85 -0.86 2.12; N 2.03 -1.29 1.87; H -1.18 2.82 -0.08; Si 3.02 -0.41 0.68; Si -2.88 -0.96 -0.85; Si -2.81 1.35 0.73; N 2.93 -1.19 -0.89; Si 0.96 -0.62 3.10; N -1.40 -2.44 1.82; N -2.19 -2.52 -0.62; Si -2.11 1.91 -1.94"}, "cell 4": {"from_its_crystal_eV": -1.21, "charge_correction_in_that_eV": 0.26, "film's_bonds_changed": "none", "neighbours_Å": "N 2.37, N 2.73, N 2.75, N 2.90", "guest's_Bader_charge_e": 0.9, "cell's_moment_μB": 0, "atoms_within_3.6_Å_of_the_guest_xyz": "N 1.39 -1.43 -1.28; N 0.21 2.16 -1.66; N -0.02 -2.50 1.15; H -0.13 1.53 -2.39; N 2.75 -0.16 0.89; N -1.47 2.65 0.66; H 1.86 2.31 0.97; Si 2.76 -1.42 -0.27; N -3.03 0.56 -0.65; H -1.00 -2.80 1.09; Si 0.10 -1.87 2.77; N 1.28 -0.60 3.05; Si 2.99 1.49 0.46; H -1.73 0.12 -2.89; Si -1.14 3.07 -1.04; N -0.71 1.45 3.07; Si -2.96 1.73 0.67; H -3.47 -0.29 -0.31"}}}}, "charges_with_no_value": {"0": "In r²SCAN an electron lies in the film, away from the guest, in most or all of the cells."}, "doubts": ["Some of these results are doubtful; see the notes after them."], "notes_on_the_results": {"doubts": ["At charge +1 in cell 4, the guest binds to or undoes a flaw of the cell's own (N with 2 bonds), which may hold some of the charge, and may be rarer in a real film."]}, "run_times": ["the guest's starting places, by geometry alone, 4 runs: 13 to 14 s each on 4 vCPUs (AMD EPYC).", "relaxations with a learned potential, and not DFT, 16 runs (133 atoms): 7 to 35 s each on one shared H100.", "relaxations at each charge, in r²SCAN at the searches' cutoff, in our DFT code, 4 runs (133 atoms): 40 to 54 s each on one H200.", "single points in r²SCAN, then r²SCAN+rVV10, then PBEsol, with the search for lower states, in our DFT code, 8 runs (132 to 133 atoms): 40 to 69 s each on 8 vCPUs (AMD EPYC).", "single points in HSE06, then DD-PBE0, with the search for lower states, in our DFT code, 8 runs (132 to 133 atoms): 13 to 18 s each on one H200.", "relaxations at each charge, in r²SCAN at the searches' cutoff, in our DFT code: 4 s on 4 vCPUs (AMD EPYC).", "relaxations of the film with the guest taken out, in r²SCAN at the searches' cutoff, in our DFT code, 4 runs (132 atoms): 37 to 56 s each on 4 vCPUs (AMD EPYC).", "single points in r²SCAN, with the search for lower states, in our DFT code (132 atoms): 29 s on 8 vCPUs (AMD EPYC).", "the free atom in r²SCAN, in our DFT code (1 atoms): 24 s on 8 vCPUs (AMD EPYC).", "the free atom in r²SCAN+rVV10, in our DFT code (1 atoms): 30 s on 8 vCPUs (AMD EPYC).", "the free atom in PBEsol, in our DFT code (1 atoms): 10 s on 8 vCPUs (AMD EPYC).", "the free atom in HSE06, in our DFT code (1 atoms): 23 s on 8 vCPUs (AMD EPYC).", "the free atom in DD-PBE0, in our DFT code (1 atoms): 21 s on 8 vCPUs (AMD EPYC).", "the guest's own crystal, relaxed in r²SCAN, in our DFT code (1 atoms): 10 s on 8 vCPUs (AMD EPYC).", "the guest's own crystal, relaxed in r²SCAN+rVV10, in our DFT code (1 atoms): 10 s on 8 vCPUs (AMD EPYC).", "the guest's own crystal, relaxed in PBEsol, in our DFT code (1 atoms): 8 s on 8 vCPUs (AMD EPYC)."]}